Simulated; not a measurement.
{"formula": "TeI4", "space_group": "I4_1/amd", "property": "the gap's shift by zero-point motion and by warming, and its slope", "method": {"name": "the gap with temperature, starting from the crystal as relaxed in r²SCAN+rVV10", "program": "ABINIT 10.8.3; the learned potential PET-OMAD; the learned potential PET-MAD", "settings": {"functional": "PBEsol"}, "run_in": "PBEsol", "in_general": "Second-order perturbation theory (Allen, Heine and Cardona, non-adiabatic) shifts the ground state's band edges by PBEsol's or r²SCAN's harmonic phonons, corrected for long polar waves. Thermal expansion comes from a learned potential, which relaxes the crystal itself, and its effect from the ground state's method. Anharmonicity, spin–orbit coupling and excitons are omitted. PBE's zero-point shifts mostly lie within 25% of measured ones (Miglio and others, 2020), and slopes are usually too gentle. A run that names no functional takes r²SCAN where the tool allows that for the crystal, and otherwise PBEsol. In our tests on 15 crystals, r²SCAN's zero-point shifts were 40% over measured ones at the median. PBEsol's shifts are ABINIT's or Quantum ESPRESSO 7.5's, with our own pseudopotentials. r²SCAN's are VASP's, from displaced supercells. Our scripts join the sums and work out α, the expansion, supercells' force constants and, outside ABINIT, the longest waves."}, "values": {"zero-point_shift_of_the_gap_in_meV": null, "shift_of_the_gap_at_300_K_from_the_static_crystal's_in_meV": null, "change_of_the_gap_with_temperature_near_300_K_in_meV/K": null, "change_of_the_gap_with_temperature_near_300_K_at_a_fixed_lattice_in_meV/K": null, "zero-point_shift_of_the_gap_at_a_fixed_lattice_in_meV": null, "shift_of_the_gap_at_300_K_at_a_fixed_lattice_in_meV": null, "band_gap_at_300_K_in_eV": null, "Fröhlich_coupling_α_of_the_more_strongly_coupled_carrier": null, "electronic_permittivity_in_PBEsol": null, "static_permittivity_in_PBEsol": null, "mean_energy_of_the_polar_phonons_in_PBEsol_in_meV": null}, "structure": {"origin_choice": 2, "cell": {"a": 16.895, "c": 11.79}, "sites": [["Te", "16h", 0, 0.1106, 0.229], ["I", "16h", 0, 0.12, 0.5051], ["I", "16h", 0, 0.1261, -0.005], ["I", "32i", 0.1237, 0.0015, 0.2399]], "relaxed_in": "r²SCAN+rVV10", "starting_structure": "a calculated one from the Materials Project"}, "notes_on_the_results": {"notes": ["The gap with temperature, by the non-adiabatic theory of Allen, Heine and Cardona in ABINIT, with PBEsol's electrons and harmonic phonons in the ground state's own cell: no result. In PBEsol it has a phonon of next to no energy at Γ, so there are no harmonic vibrations to average over. So soft a mode depends on the functional and the meshes, and needn't mean that the crystal distorts."]}, "run_times": {"this_calculation": ["ABINIT, PBEsol DFPT Allen–Heine–Cardona gap renormalisation with its ground state and phonons, stopped early after an imaginary phonon (40 atoms, 2×2×2 k-mesh, 2×2×2 q-mesh): 9.8 h on 60 vCPUs (AMD EPYC).", "The learned potential PET-OMAD, relaxation, and quasi-harmonic phonons in supercells (40-atom unit cell): 33 s on 16 vCPUs (Intel Xeon).", "The learned potential PET-MAD, relaxation, and quasi-harmonic phonons in supercells (40-atom unit cell): 50 s on 16 vCPUs (Intel Xeon).", "Together these used 587 vCPU-hours."]}}